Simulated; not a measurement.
{"material": "amorphous SiO₂/largely crystalline HfO₂ with an oxide layer of 75% Ga and 25% Ba", "family": "dipole layers between amorphous silica and largely crystalline hafnia", "design": {"dopant": "Ga", "codopant": "Ba", "share": 25}, "added_cations_1e14_per_cm2": {"Ba": 1.81, "Ga": 5.44}, "method": "Learned potentials made this structure. NEP89 quenched the two films, and PET-MAD relaxed them, and then, with every mass set to 25 u, melted the middle of the stack at 5000 K, held it at 3200 K for 4.5 ps, cooled it to 1400 K in 9 ps and then to 100 K, and relaxed it. r²SCAN at 500 eV (PAW, Γ point, dipole correction) then relaxed it for up to 12 steps, towards 0.12 eV/Å. Atoms tagged 0 stayed where the potentials put them, and those tagged 2 moved as one body. The undoped stacks' and crystalline oxides' values were calculated beforehand in the DFT code, with the same PAW files. A threshold shift is the vacuum step of a blank, which is the same stack with a layer of HfO₂, less this stack's.", "check_against_measurements": "This method missed its check: for six elements, differences between mean shifts were 0.32 V off, where 0.25 was allowed and predicting no change gives 0.44. That supports a large change's direction, and not its size. The other quantities are unchecked. No measured shift was compared for Ba. No measured shift was compared for Ga.", "limits": "There is no silicon channel, gate metal or fixed charge, and the layer was put at the interface by hand. The potentials have no explicit long-range electrostatics. PET-MAD's energies favour large dipoles more than r²SCAN's do, so it probably exaggerates differences between layers. The slab's free faces can set its gap. The melt's height is fixed by an assumed volume for each oxide, which the added thickness mostly repeats.", "note": "This is one small glass. Its step scatters from glass to glass by 0.6 to 1.2 V, depending on the layer, so only the mean of many is a prediction. A state's shares are as the DFT code divides it among the atoms, and another division would give other shares.", "zero_of_the_shifts": "The blank only adds HfO₂ to HfO₂, which should shift nothing, yet its vacuum step lies 0.26 ± 0.05 V from that of the stack with no layer, for an unknown cause. So the zero of these shifts is unsure by about that much, and those from the blank were mostly more negative than the measured ones.", "threshold_shift_of_all_cells_V": {"mean": -0.39, "standard_error": 0.079, "cells": 128, "mean_from_the_stack_with_no_layer": -0.126}, "r2SCAN": {"vacuum_step_hafnia_less_silica_eV": -0.502, "slab_gap_eV": 3.538, "highest_filled_state_shares": {"O": 0.95, "Si": 0.0, "Hf": 0.05, "Ga": 0.0, "Ba": 0.0}, "lowest_empty_state_shares": {"O": 0.5, "Si": 0.02, "Hf": 0.35, "Ga": 0.1, "Ba": 0.02}, "threshold_shift_V": -0.474, "largest_force_left_eV_per_angstrom": 0.078, "dopants": {"Ba": {"effective_coordination_number": 5.72, "oxygen_bond_angstrom": 2.749, "share_of_its_oxygens_on_Si": 0.53, "share_of_its_oxygens_on_Hf": 0.53}, "Ga": {"effective_coordination_number": 4.18, "oxygen_bond_angstrom": 1.869, "share_of_its_oxygens_on_Si": 0.36, "share_of_its_oxygens_on_Hf": 0.73}}, "Si_O_Si_bridges": 40, "oxygens_on_one_Si": 16, "O_O_bonds": 0}, "structure_from_the_learned_potentials": {"cell_angstrom": [10.5, 10.5, 29.0], "elements": "O O O O O O Si O Si Si Si O O O O O Si Si Si O O O O O O Si Si Si O O O Si O O O O Si O O O O Si O O O O Si Si O O Si Si O O Si O O O O O Si Si Si Si O O O Si O O O Si O O Hf O O Hf O Hf O O O Hf O Hf O O O O Hf O Hf Hf Hf Hf O O O O O O Hf O O O Hf O Hf O O O O Hf O O Hf Hf O O O Hf O O Hf O Hf O O O Hf Hf O O O Hf Hf O O O O Hf O O Ga O O O Ga Ga O Ba O Ga O Ga O O O O Ga O Ba", "tags": "1011100110110100010100100110001000010111100100001000111100111110010101012111221222212211122121112112112221111211222212122112211221112212211122211111111111111111111", "positions_angstrom": [[8.033, 2.62, 9.942], [5.072, 6.774, 6.598], [5.362, 6.431, 10.184], [7.533, 4.77, 11.25], [6.587, 9.554, 15.921], [7.881, 7.636, 6.261], [1.552, 8.604, 6.604], [4.748, 8.932, 10.29], [4.597, 5.08, 9.732], [4.148, 9.952, 6.436], [8.015, 9.515, 11.067], [9.292, 6.514, 11.726], [2.979, 3.093, 6.506], [3.977, 5.746, 13.545], [3.766, 5.393, 8.328], [9.77, 1.144, 8.693], [4.413, 2.364, 6.737], [4.239, 10.042, 11.377], [8.202, 1.289, 9.097], [5.74, 3.922, 9.607], [1.189, 4.68, 8.087], [5.832, 3.13, 6.429], [0.754, 0.612, 12.722], [2.469, 7.542, 7.468], [9.342, 5.638, 5.54], [9.25, 6.263, 16.354], [1.28, 9.919, 11.787], [9.357, 4.074, 5.987], [6.7, 7.83, 8.453], [0.802, 9.751, 7.467], [0.782, 6.836, 10.029], [0.252, 5.694, 8.948], [4.373, 0.968, 5.889], [9.897, 6.681, 7.948], [2.63, 5.498, 6.005], [6.985, 8.235, 11.134], [3.447, 0.871, 8.89], [6.414, 2.508, 11.936], [0.963, 10.088, 10.194], [3.806, 10.385, 17.856], [0.348, 6.3, 13.84], [7.42, 2.819, 6.709], [1.883, 1.278, 8.707], [1.957, 4.136, 12.657], [0.444, 3.66, 5.899], [4.423, 2.023, 8.325], [1.805, 4.212, 6.63], [0.62, 0.262, 8.706], [5.21, 10.361, 12.62], [3.784, 10.035, 8.029], [9.432, 7.019, 6.408], [6.34, 7.835, 6.875], [2.855, 9.607, 12.107], [9.878, 4.71, 9.908], [5.94, 7.895, 9.93], [3.777, 4.661, 11.048], [8.34, 2.939, 5.301], [7.462, 1.465, 7.642], [0.684, 8.428, 12.209], [3.842, 0.8, 10.449], [3.527, 4.429, 12.659], [9.165, 4.933, 11.334], [2.759, 4.536, 18.96], [3.541, 6.37, 7.053], [8.438, 3.956, 7.385], [7.567, 0.005, 9.84], [2.795, 9.296, 5.731], [6.831, 3.388, 10.687], [5.598, 9.187, 6.311], [9.344, 8.775, 10.521], [0.24, 7.899, 5.864], [10.317, 7.609, 11.102], [7.772, 2.966, 21.681], [3.926, 8.243, 19.964], [0.538, 4.405, 13.908], [9.009, 6.016, 17.902], [7.771, 9.968, 21.682], [3.933, 1.213, 22.178], [6.354, 5.819, 19.202], [1.268, 6.462, 23.273], [7.816, 1.215, 23.638], [10.3, 6.464, 21.88], [10.299, 2.964, 21.882], [4.674, 1.652, 18.403], [2.563, 4.712, 23.65], [1.268, 2.962, 23.274], [4.99, 7.182, 16.905], [9.558, 4.769, 15.658], [0.356, 2.759, 17.646], [7.815, 4.714, 23.636], [6.523, 2.961, 23.268], [3.903, 4.985, 20.003], [9.185, 4.713, 22.166], [0.486, 2.624, 19.697], [3.669, 5.85, 15.681], [2.727, 9.932, 19.481], [0.122, 1.212, 23.694], [4.1, 2.002, 16.196], [9.061, 8.294, 20.061], [5.376, 1.211, 23.699], [1.459, 0.553, 16.166], [7.85, 6.902, 15.739], [1.269, 9.961, 23.274], [0.121, 4.714, 23.696], [2.522, 6.466, 21.692], [8.03, 2.682, 17.354], [7.671, 2.985, 19.394], [8.974, 10.102, 17.645], [7.491, 0.748, 16.416], [10.298, 9.962, 21.883], [1.296, 4.45, 19.578], [6.642, 0.68, 18.393], [5.046, 9.962, 21.886], [6.522, 6.461, 23.267], [2.563, 1.216, 23.651], [5.375, 8.211, 23.699], [7.986, 9.895, 19.424], [9.186, 1.213, 22.166], [0.553, 2.609, 14.956], [2.52, 2.967, 21.691], [7.773, 6.466, 21.681], [4.632, 6.673, 18.941], [9.158, 1.182, 15.427], [2.563, 8.215, 23.648], [3.935, 8.212, 22.177], [1.358, 0.974, 19.614], [8.123, 6.502, 19.549], [5.375, 4.712, 23.699], [7.815, 8.214, 23.636], [5.378, 4.683, 15.541], [2.08, 2.518, 16.443], [0.248, 9.455, 16.94], [0.121, 8.211, 23.696], [5.046, 2.962, 21.886], [7.018, 8.272, 18.6], [6.522, 9.961, 23.268], [9.186, 8.212, 22.166], [3.989, 1.056, 20.105], [1.401, 8.947, 18.362], [6.435, 1.61, 14.732], [5.047, 6.461, 21.885], [3.933, 4.712, 22.178], [2.52, 9.968, 21.692], [9.009, 1.421, 19.945], [9.555, 2.966, 16.323], [0.213, 9.37, 14.847], [8.035, 10.378, 12.427], [2.285, 4.374, 15.569], [6.634, 1.002, 12.912], [5.103, 2.982, 14.928], [9.602, 4.024, 12.576], [6.701, 5.985, 13.497], [10.434, 7.408, 16.321], [0.977, 7.72, 14.618], [2.688, 7.595, 15.243], [0.252, 0.724, 14.473], [5.806, 3.11, 19.151], [8.857, 4.523, 20.012], [3.124, 5.688, 17.821], [4.269, 3.144, 13.324], [6.684, 7.944, 16.786], [3.012, 3.057, 18.264], [3.976, 9.856, 15.247]]}, "structure_after_r2SCAN": {"cell_angstrom": [10.5, 10.5, 29.0], "elements": "O O O O O O Si O Si Si Si O O O O O Si Si Si O O O O O O Si Si Si O O O Si O O O O Si O O O O Si O O O O Si Si O O Si Si O O Si O O O O O Si Si Si Si O O O Si O O O Si O O Hf O O Hf O Hf O O O Hf O Hf O O O O Hf O Hf Hf Hf Hf O O O O O O Hf O O O Hf O Hf O O O O Hf O O Hf Hf O O O Hf O O Hf O Hf O O O Hf Hf O O O Hf Hf O O O O Hf O O Ga O O O Ga Ga O Ba O Ga O Ga O O O O Ga O Ba", "tags": "1011100110110100010100100110001000010111100100001000111100111110010101012111221222212211122121112112112221111211222212122112211221112212211122211111111111111111111", "positions_angstrom": [[8.048, 2.605, 9.954], [5.072, 6.774, 6.598], [5.349, 6.376, 10.21], [7.442, 4.758, 11.176], [6.39, 9.35, 15.666], [7.881, 7.636, 6.261], [1.552, 8.604, 6.604], [4.698, 8.854, 10.22], [4.625, 5.021, 9.674], [4.148, 9.952, 6.436], [7.992, 9.497, 11.031], [9.204, 6.47, 11.654], [2.979, 3.093, 6.506], [3.753, 5.507, 13.341], [3.766, 5.393, 8.328], [9.77, 1.144, 8.693], [4.413, 2.364, 6.737], [4.211, 9.961, 11.314], [8.202, 1.289, 9.097], [5.802, 3.916, 9.445], [1.189, 4.68, 8.087], [5.832, 3.13, 6.429], [0.705, 0.521, 12.6], [2.469, 7.542, 7.468], [9.342, 5.638, 5.54], [9.053, 6.051, 16.091], [1.267, 9.829, 11.711], [9.357, 4.074, 5.987], [6.7, 7.83, 8.453], [0.802, 9.751, 7.467], [0.781, 6.806, 10.031], [0.252, 5.694, 8.948], [4.373, 0.968, 5.889], [9.897, 6.681, 7.948], [2.63, 5.498, 6.005], [6.956, 8.224, 11.105], [3.447, 0.871, 8.89], [6.292, 2.472, 11.821], [0.982, 9.993, 10.123], [3.613, 10.123, 17.587], [0.409, 6.076, 13.539], [7.42, 2.819, 6.709], [1.883, 1.278, 8.707], [1.806, 3.855, 12.333], [0.444, 3.66, 5.899], [4.423, 2.023, 8.325], [1.805, 4.212, 6.63], [0.62, 0.262, 8.706], [5.213, 10.234, 12.529], [3.784, 10.035, 8.029], [9.432, 7.019, 6.408], [6.34, 7.835, 6.875], [2.834, 9.519, 12.048], [9.818, 4.712, 9.835], [5.92, 7.843, 9.913], [3.803, 4.447, 10.911], [8.34, 2.939, 5.301], [7.462, 1.465, 7.642], [0.671, 8.343, 12.163], [3.84, 0.758, 10.439], [3.366, 4.167, 12.465], [9.077, 4.888, 11.253], [2.499, 4.316, 18.7], [3.541, 6.37, 7.053], [8.438, 3.956, 7.385], [7.562, -0.017, 9.796], [2.795, 9.296, 5.731], [6.792, 3.361, 10.61], [5.598, 9.187, 6.311], [9.328, 8.752, 10.512], [0.24, 7.899, 5.864], [10.265, 7.546, 11.076], [7.519, 2.683, 21.385], [3.714, 7.978, 19.679], [0.472, 4.189, 13.685], [8.855, 5.789, 17.638], [7.519, 9.684, 21.385], [3.681, 0.929, 21.882], [6.144, 5.563, 18.86], [1.015, 6.178, 22.977], [7.563, 0.931, 23.342], [10.047, 6.18, 21.583], [10.046, 2.68, 21.585], [4.443, 1.418, 18.148], [2.31, 4.429, 23.353], [1.016, 2.678, 22.978], [4.764, 6.976, 16.629], [9.368, 4.587, 15.362], [0.12, 2.56, 17.39], [7.562, 4.431, 23.34], [6.27, 2.678, 22.972], [3.674, 4.737, 19.716], [8.933, 4.43, 21.87], [0.273, 2.361, 19.432], [3.434, 5.667, 15.455], [2.509, 9.653, 19.184], [-0.131, 0.929, 23.398], [3.875, 1.794, 15.983], [8.828, 8.023, 19.772], [5.123, 0.928, 23.403], [1.241, 0.327, 15.944], [7.643, 6.698, 15.506], [1.016, 9.678, 22.978], [-0.131, 4.43, 23.399], [2.269, 6.182, 21.396], [7.825, 2.48, 17.102], [7.425, 2.708, 19.13], [8.765, 9.848, 17.389], [7.312, 0.533, 16.212], [10.045, 9.678, 21.586], [1.044, 4.221, 19.328], [6.436, 0.471, 18.158], [4.794, 9.679, 21.59], [6.27, 6.178, 22.971], [2.31, 0.932, 23.354], [5.122, 7.928, 23.403], [7.766, 9.632, 19.171], [8.933, 0.929, 21.87], [0.35, 2.407, 14.731], [2.268, 2.683, 21.394], [7.52, 6.183, 21.385], [4.416, 6.413, 18.662], [8.938, 0.998, 15.18], [2.31, 7.931, 23.352], [3.682, 7.928, 21.88], [1.123, 0.699, 19.27], [7.905, 6.225, 19.262], [5.123, 4.429, 23.403], [7.562, 7.93, 23.339], [5.146, 4.514, 15.359], [1.847, 2.298, 16.218], [0.039, 9.212, 16.689], [-0.132, 7.928, 23.4], [4.794, 2.679, 21.59], [6.778, 8.037, 18.34], [6.27, 9.678, 22.972], [8.933, 7.929, 21.869], [3.742, 0.794, 19.822], [1.209, 8.642, 18.066], [6.282, 1.506, 14.6], [4.794, 6.178, 21.588], [3.681, 4.428, 21.881], [2.268, 9.685, 21.396], [8.792, 1.145, 19.666], [9.33, 2.794, 16.055], [-0.05, 9.175, 14.599], [8.008, 10.38, 12.374], [2.086, 4.143, 15.316], [6.559, 0.965, 12.81], [4.898, 2.813, 14.777], [9.472, 3.875, 12.41], [6.419, 5.952, 13.298], [10.234, 7.184, 16.014], [0.806, 7.576, 14.328], [2.504, 7.439, 15.002], [0.033, 0.531, 14.289], [5.562, 2.869, 18.886], [8.616, 4.251, 19.718], [2.872, 5.457, 17.552], [4.052, 2.877, 13.172], [6.46, 7.741, 16.535], [2.757, 2.824, 18.032], [3.777, 9.674, 15.039]]}, "run_times": ["melt and quench of 2 cells with the learned potential PET-MAD, 64 runs (163 atoms): 2,168 to 7,586 s each on 4 vCPUs (AMD EPYC, Intel Xeon).", "r²SCAN relaxation, 128 runs (163 atoms): 116 to 710 s each on 16 vCPUs (AMD EPYC, Intel Xeon).", "HSE06 single point, 4 runs (163 atoms): 454 to 679 s each on 16 vCPUs (AMD EPYC)."]}